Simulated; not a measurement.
{"formula": "BaRuAsF", "space_group": "P4/nmm", "property": "orbital make-up of the electronic states", "method": {"name": "r²SCAN, with Löwdin's projections of the states", "program": "our DFT code", "known_error": "In our tests on 61 crystals, our DFT code and VASP agreed within 0.05 eV on a centre and 1 point on a share nine times in ten, but another choice of orbitals often changes a share by 10 to 60% of itself, and typically moves a centre by 0.1 eV, or by 0.3 for an early metal's d and 0.7 for a metal's p."}, "notes": ["Our DFT code projects the states on free atoms' orbitals, made orthogonal by Löwdin's method, and our own script averages over energy, so counts and shares are approximate.", "A shell's centre is the mean energy of the middle 80% of its filled states, over all its element's atoms, and its marks are the means around their 10% and 90% points. Its count includes its share of the bonds, so a formally empty shell has one too.", "What a shell has below the lowest energy that is counted, as in the 2s bands of N, O and F, is left out, so its count can be short.", "Energies are from the Fermi level, and states are counted down to −12 eV, or −17 for Ba 5p and As 4s. A shell may have gaps between its marks, so its centre is a mean and needn't be a level. Weight in a distant band can pull a mark far out, and the centre too.", "Densities of states are of both spins, and are converged to about 5%, except beside narrow peaks and in dips. Those at the Fermi level are averaged over about 0.1 eV, so beside a steep edge they take in its tail.", "The rest of the states lies in shells that aren't named, such as most elements' outer s, or in no orbital, as between the atoms. Most metals' empty p shells aren't projected on, so their neighbours' counts and shares take in part of that weight.", "The empty d shell of Ba is projected on for the shares, and not for the counts.", "The d shell of Ba is wide enough to take in part of the neighbours' states, so its weight at the Fermi level can be too high.", "These states are calculated without spin–orbit coupling, which would split Ba 5p."], "structure": {"origin_choice": 2, "cell": {"a": 4.196, "c": 9.34}, "sites": [["Ba", "2c", 0.25, 0.25, 0.3313], ["Ru", "2a", 0.75, 0.25, 0], ["As", "2c", 0.25, 0.25, 0.8675], ["F", "2b", 0.75, 0.25, 0.5]], "relaxed_in": "r²SCAN", "starting_structure": "a calculated one from the Alexandria database"}, "values": {"filled_shells": {"Ba 5p": {"electrons_per_atom": 5.9, "centre_eV": -13.54, "lower_mark_eV": -13.9, "upper_mark_eV": -12.2}, "Ru 4d": {"electrons_per_atom": 7.5, "centre_eV": -2.22, "lower_mark_eV": -4.8, "upper_mark_eV": -0.6}, "As 4s": {"electrons_per_atom": 1.6, "centre_eV": -11.45, "lower_mark_eV": -12.3, "upper_mark_eV": -7.7}, "As 4p": {"electrons_per_atom": 3.7, "centre_eV": -3.71, "lower_mark_eV": -5.1, "upper_mark_eV": -1.5}, "F 2p": {"electrons_per_atom": 5.7, "centre_eV": -6.16, "lower_mark_eV": -6.5, "upper_mark_eV": -5.7}}, "states_at_the_fermi_level_per_eV_per_atom": 0.17, "mean_states_per_eV_per_atom_in_ranges_from_the_fermi_level": {"−1.5 to 0 eV": 0.66, "−0.3 to 0 eV": 0.28, "0 to 0.3 eV": 0.16, "0 to 1.5 eV": 0.23}, "shares_at_the_fermi_level_percent": {"Ru 4d": 66, "As 4p": 18, "Ba 5d": 11, "the rest": 5}, "states_at_the_fermi_level_per_eV_per_atom_of_its_element": {"Ba 5d": 0.073, "Ru 4d": 0.44, "As 4s": 0.002, "As 4p": 0.12, "F 2p": 0.003}}, "ground_state": {"method": "r²SCAN", "program": "our DFT code", "energy_above_hull_meV_per_atom": 0, "magnetic_order": "none"}, "notes_on_the_results": {"notes": ["Within 1.5 eV of the Fermi level the density of states, per eV and atom and averaged over about 0.1 eV, is highest (0.97) at −1.00 eV. It stays above half of that from −1.58 to −0.28 eV, which reaches beyond those 1.5 eV. Within 1.5 eV of the Fermi level it is lowest (0.12) at +0.40 eV."]}, "run_times": {"this_property": ["Our DFT code, r²SCAN single point with density of states, 2 runs (8 atoms, 324 k-points, 1,792-point k-mesh for the density of states): 15 to 16 s each on 16 vCPUs (AMD EPYC).", "Of these, the runs added for the analysis of the shells (methods run: r²SCAN) used 4.0 vCPU-minutes.", "Of these, the runs added for the analysis of the Fermi level (methods run: r²SCAN) used 4.3 vCPU-minutes.", "A calculation may also rest on runs that weren't added for it."]}}